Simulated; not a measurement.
{"formula": "Co5Ni", "space_group": "Cm", "property": "magnetic moments under pressure", "method": {"name": "r²SCAN, from cells of slightly less and more volume with the shape and atoms relaxed, at 0 K", "program": "dft", "known_error": "In our tests of r²SCAN on three strongly magnetic metals, the net moment's fall with pressure was within 12% of the measured one in two of them, but three times too small in YFe₂, and in 29 crystals whose d ln m/d ln V was 1 or more, another meta-GGA found no magnetic order in half, and typically differed by a factor of two in the rest."}, "notes": ["The remaining notes are on the crystal's structure and ground state.", "r²SCAN puts the magnetic metals Cr, Fe and Co too low in energy beside many of their compounds, so one that has been made can seem unstable, most of all where that element is among its competing phases.", "r²SCAN can give a metal moments that are too large, or that the real one lacks, and can choose the wrong order."], "structure": {"cell": {"a": 9.095, "b": 2.463, "c": 5.887, "beta": 104.75}, "sites": [["Co", "2a", 0, 0, 0], ["Co", "2a", 0.0569, 0, 0.6142], ["Co", "2a", 0.332, 0, 0.6663], ["Co", "2a", 0.3876, 0, 0.2827], ["Co", "2a", 0.6657, 0, 0.3328], ["Ni", "2a", 0.7233, 0, 0.9468]], "relaxed_in": "r²SCAN", "starting_structure": "a calculated one from the Alexandria database"}, "values": {"log_moment_slope_with_log_volume": 0.53, "hydrostatic_bulk_modulus_GPa": 224}, "ground_state": {"method": "r²SCAN", "program": "dft", "energy_above_hull_meV_per_atom": 27, "magnetic_order": "ferromagnetic"}, "notes_on_the_results": {"notes": ["With 2% less and more volume (steps of 0.02 in ln V), and the shape and atoms relaxed, in the same magnetic order, the pressure changes by +4.68 and −4.29 GPa, which is a bulk modulus of 224 GPa. Each 1% of volume changes a by 0.34%, b by 0.30% and c by 0.36%, and the angles too.", "The integral of the spin density's size, which is 1.91 μB per atom, changes by −1.13% when squeezed and by +1.01% when stretched, so d ln m/d ln V is 0.53. The net moment changes by −0.096 and +0.079 μB per formula unit."]}, "run_times": {"this_property": ["r²SCAN relaxation in a fixed cell, 7 runs (6 atoms, 1,536 k-points, spin-polarised): from 39 s (3 steps) to 67 s (4 steps) on 16 vCPUs (AMD EPYC), summing to 6.1 min."]}}